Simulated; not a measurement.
{"formula": "Mg2CoIrGe2", "space_group": "Ibam", "property": "electric field gradients and quadrupole couplings", "method": {"name": "r²SCAN", "program": "dft", "known_error": "These runs use the DFT code's usual PAW data, as the ground state did."}, "notes": ["The gradients are for atoms at rest. Vzz is the tensor's principal value of largest size. A coupling is the size of eQVzz/h, for the isotope's tabulated quadrupole moment Q (Stone, IAEA, INDC(NDS)-0833, 2021).", "Spin–orbit coupling is left out, which can move the gradients at and beside Ir. In our tests it moved some heavy elements' by next to nothing, and Bi's in Bi₂Se₃ by over half.", "The gradients are those of the magnetic state, whose order, uneven filling of the orbitals or slight distortion can give a site a gradient or an asymmetry that the structure's symmetry forbids. Where it makes a site's atoms differ, the largest is given. An NQR line leaves out the hyperfine field of that order, which would split it.", "The remaining notes are on the crystal's structure and ground state.", "r²SCAN puts the magnetic metals Cr, Fe and Co too low in energy beside many of their compounds, so one that has been made can seem unstable, most of all where that element is among its competing phases.", "r²SCAN can give a metal moments that are too large, or that the real one lacks, and can choose the wrong order."], "caution": "Some of these results are doubtful; see the notes after them.", "structure": {"cell": {"a": 5.635, "b": 12.123, "c": 5.731}, "sites": [["Mg", "8j", 0.2465, 0.3425, 0], ["Co", "4a", 0, 0, 0.25], ["Ir", "4b", 0.5, 0, 0.25], ["Ge", "8j", 0.2309, 0.1152, 0]], "relaxed_in": "r²SCAN", "starting_structure": "a calculated one from the Alexandria database"}, "values": {"sites": {"Mg": {"Vzz_1e21_V_per_m2": -1.38, "asymmetry": 0.01, "isotope": "25Mg", "quadrupole_coupling_size_MHz": 6.63, "highest_NQR_line_MHz": 1.99}, "Co": {"Vzz_1e21_V_per_m2": -2.16, "asymmetry": 0.68, "isotope": "59Co", "quadrupole_coupling_size_MHz": 21.9, "highest_NQR_line_MHz": 4.46}, "Ir": {"Vzz_1e21_V_per_m2": 12.6, "asymmetry": 0.15, "Vzz_axis": "along b", "isotope": "191Ir", "quadrupole_coupling_size_MHz": 249, "highest_NQR_line_MHz": 125}, "Ge": {"Vzz_1e21_V_per_m2": -3.97, "asymmetry": 0.03, "isotope": "73Ge", "quadrupole_coupling_size_MHz": 18.8, "highest_NQR_line_MHz": 3.13}}}, "ground_state": {"method": "r²SCAN", "program": "dft", "energy_above_hull_meV_per_atom": 46, "magnetic_order": "antiferromagnetic", "kind_of_order_is_decided_in_this_method": false}, "notes_on_the_results": {"notes": ["By Löwdin's projections in the DFT code, Ir's d orbitals hold 8.28 electrons, and dxy + dx²−y² − (dxz + dyz)/2 − dz² is −0.18, with z along the axis of Vzz. These counts move charge from anions to cations, so they compare only between sites with like neighbours, and to about 0.03 electron. A positive imbalance makes Vzz more positive, but uneven p orbitals, which aren't counted, often outweigh it.", "The gradient at Ir is less sure than the known error says.", "At Mg, Co and Ge, a coarser mesh of k-points may change the gradient by up to a quarter, or by 0.04 × 10²¹ V/m² where it is small.", "The remaining notes are on the crystal's structure and ground state.", "The magnetic order is undecided, since the lowest states are too close to rank with confidence."]}, "run_times": {"this_property": ["r²SCAN single point with electric field gradients (24 atoms, 480 k-points, spin-polarised): 9.3 min on 16 vCPUs (Intel Xeon).", "r²SCAN single point with electric field gradients on a coarser k-mesh as a check (24 atoms, 240 k-points, spin-polarised): 1.7 min on 16 vCPUs (Intel Xeon).", "r²SCAN single point (24 atoms, 240 k-points, spin-polarised): 96 s on 16 vCPUs (AMD EPYC).", "Together these used 3.4 vCPU-hours."]}}